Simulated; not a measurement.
{"formula": "Fe(SO4)F", "space_group": "C2/c", "property": "Bader charges", "method": {"name": "r²SCAN+U (U = 2.5 eV on Fe), with Bader's analysis of the density", "program": "our DFT code", "known_error": "In our tests on over 100 crystals, our DFT code's and VASP's mean charges of an element differed by 0.01 e in the median, and by about 0.3 e at most, in perchlorates, where our DFT code's match a calculation with all the electrons."}, "notes": ["A Bader charge is not an oxidation state: in a salt it's usually smaller, and in an alloy it also counts how the atoms share the space.", "Our own script averages the atoms' charges, and gives any maximum of the density on a bond between two like atoms of a non-metal or metalloid to those atoms.", "The remaining notes are on the crystal's structure and ground state.", "In our tests on oxides, the gap in r²SCAN with a U missed measured ones by 0.5 eV on average, and was about as often too wide as too narrow.", "r²SCAN+U can choose the wrong magnetic order, or give one to a crystal that really has none."], "values": {"mean_charges_e": {"Fe": 2.12, "S": 4.14, "O": -1.38, "F": -0.73}, "mean_basin_volumes_Å3": {"Fe": 7.3, "S": 3.3, "O": 14.6, "F": 13.9}}, "structure": {"cell": {"a": 7.345, "b": 7.091, "c": 7.334, "beta": 119.65}, "sites": [["Fe", "4c", 0.25, 0.25, 0], ["S", "4e", 0, 0.1352, 0.25], ["O", "8f", 0.0976, 0.2592, 0.162], ["O", "8f", 0.1615, 0.0174, 0.4187], ["F", "4e", 0, 0.6665, 0.25]], "relaxed_in": "r²SCAN+U (U = 2.5 eV on Fe)", "starting_structure": "a calculated one from the Materials Project"}, "ground_state": {"method": "r²SCAN+U", "program": "our DFT code", "energy_above_hull_meV_per_atom": 0, "magnetic_order": "antiferromagnetic"}, "run_times": {"this_property": ["Our DFT code, r²SCAN+U single point with Bader charges (28 atoms, 120 k-points, spin-polarised): 39 s on 16 vCPUs (AMD EPYC)."]}}